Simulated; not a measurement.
{"formula": "Ca4PuH10", "space_group": "R-3m", "property": "electric field gradients and quadrupole couplings", "method": {"name": "r²SCAN", "program": "dft", "known_error": "In our tests on 74 crystals, none a known magnet or with a U, 83 quadrupole couplings lay typically 10% from the measured ones, but small ones can be far off, and in four salts with nearly degenerate d orbitals Fe's Mössbauer splittings were mostly 1.6 to 3 times too large."}, "notes": ["The gradients are for atoms at rest. Vzz is the tensor's principal value of largest size. A coupling is the size of eQVzz/h, for the isotope's tabulated quadrupole moment Q (Stone, IAEA, INDC(NDS)-0833, 2021). A site's number counts its element's sites in the structure's order.", "Spin–orbit coupling is left out, which can move the gradients at and beside Pu. In our tests it moved some heavy elements' by next to nothing, and Bi's in Bi₂Se₃ by over half.", "The gradients are those of the magnetic state, whose order, uneven filling of the orbitals or slight distortion can give a site a gradient or an asymmetry that the structure's symmetry forbids. Where it makes a site's atoms differ, the largest is given. An NQR line leaves out the hyperfine field of that order, which would split it.", "Our tests had no ²H.", "The remaining notes are on the crystal's structure and ground state.", "A partly filled 5f shell has several states in r²SCAN, and a calculation can end in one that is up to 0.1 eV per atom above the lowest, with another gap and another ranking of the magnetic orders. In our tests, r²SCAN's volumes for metals with moments on plutonium ran from 6% too small to 10% too large.", "The ground state's moments on plutonium are the spins alone, without the orbital moments that spin–orbit coupling brings. The real moments on plutonium, and their order, may be quite different, and in many such metals they vanish.", "DFT can miss strong correlation in the 5f bands of plutonium, so the real states at the Fermi level may be quite different.", "r²SCAN can give a metal moments that are too large, or that the real one lacks, and can choose the wrong order."], "caution": "The crystal's structure or ground state is in some doubt; see the notes after the results.", "structure": {"cell": {"a": 3.798, "c": 47.14}, "sites": [["Ca", "6c", 0, 0, 0.2], ["Ca", "6c", 0, 0, 0.4001], ["Pu", "3a", 0, 0, 0], ["H", "6c", 0, 0, 0.0488], ["H", "6c", 0, 0, 0.1502], ["H", "6c", 0, 0, 0.2497], ["H", "6c", 0, 0, 0.3499], ["H", "6c", 0, 0, 0.4498]], "relaxed_in": "r²SCAN", "starting_structure": "a calculated one from the Alexandria database"}, "values": {"sites": {"Ca1": {"Vzz_1e21_V_per_m2": 0.09, "asymmetry": 0.0, "Vzz_axis": "along c (towards a neighbouring H)", "isotope": "43Ca", "quadrupole_coupling_size_MHz": 0.089, "highest_NQR_line_MHz": 0.019}, "Ca2": {"Vzz_1e21_V_per_m2": -0.16, "asymmetry": 0.0, "Vzz_axis": "along c (towards a neighbouring H)", "isotope": "43Ca", "quadrupole_coupling_size_MHz": 0.155, "highest_NQR_line_MHz": 0.033}, "Pu": {"Vzz_1e21_V_per_m2": null}, "H1": {"Vzz_1e21_V_per_m2": 0.15, "asymmetry": 0.0, "isotope": "2H", "quadrupole_coupling_size_MHz": 0.01, "highest_NQR_line_MHz": 0.008}, "H2": {"Vzz_1e21_V_per_m2": -0.01}, "H3": {"Vzz_1e21_V_per_m2": -0.01}, "H4": {"Vzz_1e21_V_per_m2": -0.13, "asymmetry": 0.0, "isotope": "2H", "quadrupole_coupling_size_MHz": 0.009, "highest_NQR_line_MHz": 0.0068}, "H5": {"Vzz_1e21_V_per_m2": 0.0}}}, "ground_state": {"method": "r²SCAN", "program": "dft", "energy_above_hull_meV_per_atom": 23, "magnetic_order": "ferromagnetic", "kind_of_order_is_decided_in_this_method": false}, "notes_on_the_results": {"notes": ["In 10²¹ V/m², Vzz comes out as −8.5 (asymmetry 0.00) at Pu. That isn't given as a value, since the f shell may be partly filled, and this calculation can't be relied on for which of its orbitals are filled.", "At H5, Vzz is under 0.005 in size, and is counted as zero.", "At H1, H2, H3 and H4, a coarser mesh of k-points may change the gradient by up to a quarter, or by 0.04 × 10²¹ V/m² where it is small.", "At H2 the asymmetry comes out as 0.00, and 2H's coupling and highest NQR line as 0.0004 and 0.0003 MHz. Only Vzz is given as a value, and it shows only that the gradient is near zero, since in a metal so small a one may be mostly the k-mesh's noise.", "At H3 the asymmetry comes out as 0.00, and 2H's coupling and highest NQR line as 0.0008 and 0.0006 MHz. Only Vzz is given as a value, and it shows only that the gradient is near zero, since in a metal so small a one may be mostly the k-mesh's noise.", "The remaining notes are on the crystal's structure and ground state.", "The magnetic order is undecided, since the lowest states are too close to rank with confidence.", "Spin–orbit coupling takes the ground state's density of states at the Fermi level from 0.04 to 0.09 per eV per atom."]}, "run_times": {"this_property": ["r²SCAN single point with electric field gradients, 2 runs (15 atoms, spin-polarised): 22 s (578 k-points) and 31 s (1,323 k-points) on 16 vCPUs (Intel Xeon)."]}}